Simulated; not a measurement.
{"formula": "GaP", "space_group": "F-43m", "property": "sound speeds, the Debye temperature, and rough estimates of the thermal conductivity", "method": {"name": "Christoffel's equation for sound, starting from the crystal as relaxed in r²SCAN", "program": "VASP 6.6.1", "run_in": "r²SCAN", "by_quantity": ["Debye temperature, longitudinal speed of sound, transverse speed of sound: r²SCAN, from the elastic constants"], "in_general": "The elastic constants, from strained cells in the ground state's own method, give the speeds and the Debye temperature. Cahill's model gives the conductivity of a glass, and Slack's formula a rough one for the crystal, with no scattering calculated and the anharmonicity guessed from Poisson's ratio. In our test on 51 measured crystals, with r²SCAN's elastic constants, Slack's was typically off by a factor of 2.6, either way. The ground state's own program gives the stresses. Our own scripts fit the elastic constants to them, and apply the published formulas."}, "structure": {"cell": {"a": 5.455}, "sites": [["Ga", "4a", 0, 0, 0], ["P", "4c", 0.25, 0.25, 0.25]], "relaxed_in": "r²SCAN", "starting_structure": "a measured one from the Crystallography Open Database"}, "values": {"longitudinal_sound_speed_of_a_polycrystal_in_km/s": 6.31, "shear_sound_speed_of_a_polycrystal_in_km/s": 3.75, "Debye_mean_of_the_sound_speeds_in_km/s": 4.12, "highest_sound_speed_in_any_direction_in_km/s": 6.7, "lowest_sound_speed_in_any_direction_in_km/s": 3.14, "acoustic_impedance_of_a_polycrystal_in_MRayl": 26.0, "Debye_temperature_from_the_elastic_constants_in_K": 450, "least_lattice_thermal_conductivity_at_300_K_by_Cahill's_model_in_W/(m_K)": 0.9, "lattice_thermal_conductivity_at_300_K_by_Slack's_formula_in_W/(m_K)": 43.4}, "notes_on_the_results": {"notes": ["Sound, from the elastic constants by VASP's r²SCAN: in a polycrystal 6.31 km/s lengthwise and 3.75 in shear, from a bulk modulus of 87.1 GPa, a shear modulus of 57.8 GPa and a density of 4.12 g/cm³. Its acoustic impedance is 26.0 MRayl.", "The three waves' speeds in km/s are 5.85, 4.22 and 4.22 along a. Over all directions they range from 3.14 to 6.70.", "Debye temperature: 450 K, from a mean speed of 4.12 km/s, which is over the single crystal's directions and weights the slowest waves most.", "Cahill's model gives 0.90 W/(m K) at 300 K for the conductivity that its lattice would have as a glass, which is roughly the least that it could have.", "Slack's formula gives 43 W/(m K) at 300 K, for 2 atoms in the primitive cell and a Grüneisen parameter of 1.40, which is only guessed from Poisson's ratio, 0.23. No scattering of phonons was calculated."]}, "run_times": {"this_calculation": ["The learned potential PET-OMat, finite-difference Hessian to precondition DFT's relaxation, 2 runs (2 atoms): 7 to 8 s each on 4 vCPUs (Intel Xeon).", "VASP, r²SCAN relaxation in a fixed cell for the elastic constants, 2 runs (2 atoms, 432 k-points, 2 steps): 61 s each on 4 vCPUs (AMD EPYC).", "Together these used 9.1 vCPU-minutes."]}}